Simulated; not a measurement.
{"formula": "Ba5(BO3)3F", "space_group": "Pnma", "property": "refractive index and optical absorption", "method": {"name": "r²SCAN by independent particles, moved to HSE06's gap, without excitons, local fields, phonons or spin–orbit coupling", "program": "dft", "known_error": "In our tests on 54 crystals with direct gaps over 1.2 eV, it missed the refractive index measured below the gap by 3% on average, while Abbe numbers were about a quarter too high, and absorption near the edge was often only half the measured."}, "notes": ["The remaining notes are on the crystal's structure and ground state.", "The gap in r²SCAN is typically 20 to 30% too narrow, by our tests."], "values": {"refractive_index_at_long_wavelengths": 1.73, "electronic_permittivity": 2.98, "refractive_index_at_589_nm": 1.75, "refractive_index_at_589_nm_by_polarisation": {"along a": 1.74, "along b": 1.74, "along c": 1.75}, "birefringence_at_long_wavelengths": 0.017, "birefringence_at_589_nm": 0.018, "abbe_number": 55, "onset_of_direct_absorption_at_1_per_μm_eV": 6.31, "onset_above_band_gap_eV": 0.63, "onset_of_direct_absorption_at_10_per_μm_eV": 7.03, "direct_absorption_at_589_nm_per_μm": 0, "efficiency_of_an_ideal_solar_cell_0.5_μm_thick_by_direct_absorption_percent": 0.0}, "structure": {"cell": {"a": 7.634, "b": 14.835, "c": 10.304}, "sites": [["Ba", "4c", 0.2125, 0.25, 0.021], ["Ba", "8d", 0.0258, 0.6103, 0.2525], ["Ba", "8d", 0.2463, 0.1194, 0.3739], ["B", "4c", 0.2212, 0.25, 0.6145], ["B", "8d", 0.1986, 0.0403, 0.0602], ["O", "4c", 0.067, 0.25, 0.5452], ["O", "4c", 0.2194, 0.25, 0.7493], ["O", "4c", 0.3801, 0.25, 0.5507], ["O", "8d", 0.0919, 0.0892, 0.1429], ["O", "8d", 0.2211, 0.0374, 0.6048], ["O", "8d", 0.2252, 0.0681, 0.9332], ["F", "4c", 0.3958, 0.25, 0.2356]], "relaxed_in": "r²SCAN", "starting_structure": "a measured one from the Crystallography Open Database"}, "ground_state": {"method": "r²SCAN", "program": "dft", "energy_above_hull_meV_per_atom": 0, "magnetic_order": "none"}, "notes_on_the_results": {"notes": ["Every transition is moved up by 1.05 eV, which makes the least direct gap 5.68 eV, as in HSE06. That is also its band gap.", "The transition across r²SCAN's least direct gap, at Γ, is forbidden or nearly so: its Kane energy 2|p|²/m is under 0.01 eV. The first transition at that point whose mean Kane energy is 1 eV or more lies 0.96 eV higher.", "Direct absorption that is under 1 per μm, but can still matter in a thick piece, begins at the least direct gap of 5.68 eV.", "The polarisations' onsets lie close together: their spread, from where one reaches 1 per μm to where all do, is 0.07 eV.", "Up to 13 eV, the mean ε₂, smoothed, has peaks of 3.6 at 9.5 eV and 3.3 at 11.1 eV.", "The onsets share the error of HSE06's gap. In our tests on crystals other than halides to which it gave 4 to 6 eV, HSE06 missed 14 measured band gaps by 0.4 eV on average, nearly always too narrow, and 28 edges of absorption by as much, either way."]}, "run_times": {"this_property": ["HSE06 single point with band energies (72 atoms, 4 k-points, bands at 6 k-points): 91 s on 32 vCPUs (AMD EPYC).", "r²SCAN single point with independent-particle optics, 2 runs (72 atoms, 18 k-points): 72 s (1 k-point for the optics, 244 empty bands) and 37 min (336 empty bands) on 16 vCPUs (AMD EPYC).", "Together these used 11 vCPU-hours."]}}